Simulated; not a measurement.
{"material": "amorphous AlSmO₃ on GaN", "family": "amorphous insulators on GaN and silicon carbide", "design": {"channel": "GaN", "host": "Al", "guest": "Sm", "share": 0.5, "nitrogen": 0}, "what": "one periodic stack of amorphous AlSmO₃ and GaN(0001), with two interfaces", "formula": "Al23Ga120Sm23H18N120O78", "method": "Quenched from the melt with the learned potential PET-MAD, and partly relaxed in r²SCAN (our DFT code) with the channel's inner planes held. The barriers use this stack's line-up, HSE06 edges for the channel, and dielectric-dependent PBE0 edges for the vibrating glass. The channel is two mirrored halves, whose backs are capped with hydrogen and face each other across a gap.", "check_against_measurements": {"summary": "Barriers for holes were compared with 18 photoemission values from three groups, mostly of simple oxides on GaN. A change of insulator within one group's values was 0.63 eV off, against 1.03 eV for predicting no change, but among the metal oxides alone it was hardly better than predicting no change. Barriers for electrons failed the same check (1.6 eV off, no better than no change), and oxynitrides, the interface's own dipole and the other properties are unchecked.", "properties": {"barrier for holes": {"bar": "missed, with an error in a change of 0.63 eV, where 0.5 was allowed and predicting no change gives 1.03", "least_change_taken_as_resolved": "0.65 eV"}}, "failed": {"barrier for electrons": "an error in a change of 1.63 eV, against a bar of 0.50 and 1.60 for predicting no change"}}, "known_limit": "Against 12 measured cases on GaN and SiC, ten of this method's conduction edges were within about 0.8 eV, as often high as low. MgO's was about 3 eV too low, and that of an oxide of Al and Ti 1.5 eV too high. So a change in the barrier for electrons between insulators was no better than predicting none. Where our DFT code holds a lanthanide's 4f shell in the core, it uses pslibrary's PAW files with an added f projector. That projector was set by agreement with VASP, so a repeat in VASP isn't wholly independent.", "caveats": ["The learned potential treated Sm as Y. DFT has Sm with its 4f shell in the core, so the edges leave out any 4f levels.", "By our own rule, a cell is partly crystallised if its cations' strongest Bragg peak is over half a perfect crystal's. Glassy ones have 0.15 to 0.4 of it, and some lie between.", "The hybrid's gaps of these glasses can miss those of real films by about 2 eV either way. Silica's is 9.9 eV against a measured 8.9 (Afanas'ev and Stesmans, 2000), and MgO's barriers on GaN are 2.3 eV for holes and 0.1 for electrons, against a measured 1.2 and 2.8 (Supardan and colleagues, 2019)."], "against_photoemission": "This very pair wasn't compared. In the check's Al₂O₃ on GaN, the insulator's conduction edge over the channel's valence edge is 0.13 eV above the median of 3 series of measurements (whose values span 0.8 eV), and the barrier for holes is within 0.1 eV of the median of 2 series of measurements (whose values span 0.8 eV). In the check's Al₀.₆₄Ti₀.₃₆O₁.₆₈ on GaN, the insulator's conduction edge over the channel's valence edge is 1.55 eV above one group's measured value, and the barrier for holes is 0.66 eV above one group's measured value. This design may miss by another amount.", "quench_ps": 13.8, "partly_crystallised": false, "strongest_bragg_peak_of_the_cations": 0.183, "barriers_ev": {"electrons": 2.212, "holes": 0.862}, "r2scan_gap_at_one_k_point_ev": 2.335, "largest_force_left_ev_angstrom": 0.426, "structure_from_learned_potential": {"lattice_angstrom": [[9.567, 5.524, 0.0], [-9.567, 5.524, 0.0], [0.0, 0.0, 46.151]], "sites_fractional": [["Ga", 0.9976, 0.5017, 0.6092], ["Ga", 0.1644, 0.8311, 0.6034], ["Ga", 0.0056, 0.0001, 0.6081], ["Ga", 0.1715, 0.3374, 0.6087], ["Ga", 0.3362, 0.6665, 0.6077], ["Ga", 0.3337, 0.1654, 0.6085], ["Ga", 0.4967, 0.4991, 0.6092], ["Ga", 0.6635, 0.8303, 0.6074], ["Ga", 0.4961, 0.9941, 0.6072], ["Ga", 0.6633, 0.3341, 0.6076], ["Ga", 0.8317, 0.6722, 0.6077], ["Ga", 0.8266, 0.1648, 0.6075], ["N", 0.1672, 0.6623, 0.5939], ["N", 0.3349, 0.0013, 0.5932], ["N", 0.169, 0.1698, 0.5947], ["N", 0.3337, 0.5014, 0.5936], ["N", 0.4982, 0.8319, 0.5931], ["N", 0.4972, 0.3331, 0.5944], ["N", 0.6613, 0.6634, 0.5937], ["N", 0.8353, 0.0004, 0.5954], ["N", 0.6613, 0.1653, 0.5937], ["N", 0.8311, 0.5012, 0.5948], ["N", 0.9982, 0.8337, 0.5922], ["N", 0.9987, 0.3326, 0.5957], ["Ga", 0.1669, 0.6651, 0.5515], ["Ga", 0.3345, 0.0013, 0.5512], ["Ga", 0.1671, 0.1672, 0.5521], ["Ga", 0.3338, 0.5002, 0.5517], ["Ga", 0.4996, 0.833, 0.5512], ["Ga", 0.4995, 0.3336, 0.552], ["Ga", 0.6655, 0.6657, 0.5518], ["Ga", 0.8339, 1.0, 0.5522], ["Ga", 0.6658, 0.1666, 0.5515], ["Ga", 0.8333, 0.5004, 0.5521], ["Ga", 0.9989, 0.8333, 0.5508], ["Ga", 0.0003, 0.3335, 0.5525], ["N", 0.0, 0.5, 0.5378], ["N", 0.1667, 0.8333, 0.5378], ["N", 0.0, 0.0, 0.5378], ["N", 0.1667, 0.3333, 0.5378], ["N", 0.3333, 0.6667, 0.5378], ["N", 0.3333, 0.1667, 0.5378], ["N", 0.5, 0.5, 0.5378], ["N", 0.6667, 0.8333, 0.5378], ["N", 0.5, 0.0, 0.5378], ["N", 0.6667, 0.3333, 0.5378], ["N", 0.8333, 0.6667, 0.5378], ["N", 0.8333, 0.1667, 0.5378], ["Ga", 0.0, 0.5, 0.4954], ["Ga", 0.1667, 0.8333, 0.4954], ["Ga", 0.0, 0.0, 0.4954], ["Ga", 0.1667, 0.3333, 0.4954], ["Ga", 0.3333, 0.6667, 0.4954], ["Ga", 0.3333, 0.1667, 0.4954], ["Ga", 0.5, 0.5, 0.4954], ["Ga", 0.6667, 0.8333, 0.4954], ["Ga", 0.5, 0.0, 0.4954], ["Ga", 0.6667, 0.3333, 0.4954], ["Ga", 0.8333, 0.6667, 0.4954], ["Ga", 0.8333, 0.1667, 0.4954], ["N", 0.1667, 0.6667, 0.4815], ["N", 0.3333, 1.0, 0.4815], ["N", 0.1667, 0.1667, 0.4815], ["N", 0.3333, 0.5, 0.4815], ["N", 0.5, 0.8333, 0.4815], ["N", 0.5, 0.3333, 0.4815], ["N", 0.6667, 0.6667, 0.4815], ["N", 0.8333, 1.0, 0.4815], ["N", 0.6667, 0.1667, 0.4815], ["N", 0.8333, 0.5, 0.4815], ["N", 0.0, 0.8333, 0.4815], ["N", 1.0, 0.3333, 0.4815], ["Ga", 0.1667, 0.6667, 0.4391], ["Ga", 0.3333, 1.0, 0.4391], ["Ga", 0.1667, 0.1667, 0.4391], ["Ga", 0.3333, 0.5, 0.4391], ["Ga", 0.5, 0.8333, 0.4391], ["Ga", 0.5, 0.3333, 0.4391], ["Ga", 0.6667, 0.6667, 0.4391], ["Ga", 0.8333, 1.0, 0.4391], ["Ga", 0.6667, 0.1667, 0.4391], ["Ga", 0.8333, 0.5, 0.4391], ["Ga", 0.0, 0.8333, 0.4391], ["Ga", 1.0, 0.3333, 0.4391], ["N", 0.0, 0.5, 0.4253], ["N", 0.1667, 0.8333, 0.4253], ["N", 0.0, 0.0, 0.4253], ["N", 0.1667, 0.3333, 0.4253], ["N", 0.3333, 0.6667, 0.4253], ["N", 0.3333, 0.1667, 0.4253], ["N", 0.5, 0.5, 0.4253], ["N", 0.6667, 0.8333, 0.4253], ["N", 0.5, 0.0, 0.4253], ["N", 0.6667, 0.3333, 0.4253], ["N", 0.8333, 0.6667, 0.4253], ["N", 0.8333, 0.1667, 0.4253], ["Ga", 0.0, 0.5, 0.3828], ["Ga", 0.1667, 0.8333, 0.3828], ["Ga", 0.0, 0.0, 0.3828], ["Ga", 0.1667, 0.3333, 0.3828], ["Ga", 0.3333, 0.6667, 0.3828], ["Ga", 0.3333, 0.1667, 0.3828], ["Ga", 0.5, 0.5, 0.3828], ["Ga", 0.6667, 0.8333, 0.3828], ["Ga", 0.5, 0.0, 0.3828], ["Ga", 0.6667, 0.3333, 0.3828], ["Ga", 0.8333, 0.6667, 0.3828], ["Ga", 0.8333, 0.1667, 0.3828], ["N", 0.1667, 0.6667, 0.369], ["N", 0.3333, 1.0, 0.369], ["N", 0.1667, 0.1667, 0.369], ["N", 0.3333, 0.5, 0.369], ["N", 0.5, 0.8333, 0.369], ["N", 0.5, 0.3333, 0.369], ["N", 0.6667, 0.6667, 0.369], ["N", 0.8333, 1.0, 0.369], ["N", 0.6667, 0.1667, 0.369], ["N", 0.8333, 0.5, 0.369], ["N", 0.0, 0.8333, 0.369], ["N", 1.0, 0.3333, 0.369], ["H", 0.3333, 1.0, 0.3469], ["H", 0.1667, 0.1667, 0.3469], ["H", 0.3333, 0.5, 0.3469], ["H", 0.5, 0.8333, 0.3469], ["H", 0.6667, 0.6667, 0.3469], ["H", 0.6667, 0.1667, 0.3469], ["H", 0.8333, 0.5, 0.3469], ["H", 0.0, 0.8333, 0.3469], ["H", 1.0, 0.3333, 0.3469], ["Ga", 0.005, 0.4966, 0.9996], ["Ga", 0.1756, 0.8347, 0.999], ["Ga", 0.009, 0.0034, 0.0012], ["Ga", 0.1706, 0.3356, 0.9995], ["Ga", 0.3416, 0.6715, 0.0017], ["Ga", 0.343, 0.176, 0.9978], ["Ga", 0.504, 0.5017, 0.9987], ["Ga", 0.6784, 0.8374, 0.999], ["Ga", 0.5073, 0.005, 0.0008], ["Ga", 0.6703, 0.3366, 0.0028], ["Ga", 0.8437, 0.6651, 0.0027], ["Ga", 0.8292, 0.1634, 0.0017], ["N", 0.1715, 0.6671, 0.0138], ["N", 0.337, 0.0045, 0.0125], ["N", 0.1743, 0.1711, 0.0132], ["N", 0.3386, 0.503, 0.0138], ["N", 0.5108, 0.8383, 0.0135], ["N", 0.5036, 0.3388, 0.0145], ["N", 0.6729, 0.6662, 0.0129], ["N", 0.8416, 0.0021, 0.0146], ["N", 0.6663, 0.1693, 0.0162], ["N", 0.8408, 0.4992, 0.0149], ["N", 0.0101, 0.8359, 0.0144], ["N", 0.0015, 0.3303, 0.0135], ["Ga", 0.1669, 0.6668, 0.0562], ["Ga", 0.3335, 0.001, 0.0556], ["Ga", 0.1682, 0.1676, 0.0558], ["Ga", 0.3342, 0.5001, 0.0562], ["Ga", 0.5021, 0.8345, 0.0562], ["Ga", 0.4997, 0.3339, 0.0564], ["Ga", 0.6667, 0.6663, 0.0558], ["Ga", 0.8342, 0.0, 0.0565], ["Ga", 0.6664, 0.1667, 0.0574], ["Ga", 0.8345, 0.4996, 0.057], ["Ga", 0.002, 0.8342, 0.0566], ["Ga", 0.0003, 0.333, 0.056], ["N", 0.0, 0.5, 0.0701], ["N", 0.1667, 0.8333, 0.0701], ["N", 0.0, 0.0, 0.0701], ["N", 0.1667, 0.3333, 0.0701], ["N", 0.3333, 0.6667, 0.0701], ["N", 0.3333, 0.1667, 0.0701], ["N", 0.5, 0.5, 0.0701], ["N", 0.6667, 0.8333, 0.0701], ["N", 0.5, 0.0, 0.0701], ["N", 0.6667, 0.3333, 0.0701], ["N", 0.8333, 0.6667, 0.0701], ["N", 0.8333, 0.1667, 0.0701], ["Ga", 0.0, 0.5, 0.1125], ["Ga", 0.1667, 0.8333, 0.1125], ["Ga", 0.0, 0.0, 0.1125], ["Ga", 0.1667, 0.3333, 0.1125], ["Ga", 0.3333, 0.6667, 0.1125], ["Ga", 0.3333, 0.1667, 0.1125], ["Ga", 0.5, 0.5, 0.1125], ["Ga", 0.6667, 0.8333, 0.1125], ["Ga", 0.5, 0.0, 0.1125], ["Ga", 0.6667, 0.3333, 0.1125], ["Ga", 0.8333, 0.6667, 0.1125], ["Ga", 0.8333, 0.1667, 0.1125], ["N", 0.1667, 0.6667, 0.1264], ["N", 0.3333, 1.0, 0.1264], ["N", 0.1667, 0.1667, 0.1264], ["N", 0.3333, 0.5, 0.1264], ["N", 0.5, 0.8333, 0.1264], ["N", 0.5, 0.3333, 0.1264], ["N", 0.6667, 0.6667, 0.1264], ["N", 0.8333, 1.0, 0.1264], ["N", 0.6667, 0.1667, 0.1264], ["N", 0.8333, 0.5, 0.1264], ["N", 0.0, 0.8333, 0.1264], ["N", 1.0, 0.3333, 0.1264], ["Ga", 0.1667, 0.6667, 0.1688], ["Ga", 0.3333, 1.0, 0.1688], ["Ga", 0.1667, 0.1667, 0.1688], ["Ga", 0.3333, 0.5, 0.1688], ["Ga", 0.5, 0.8333, 0.1688], ["Ga", 0.5, 0.3333, 0.1688], ["Ga", 0.6667, 0.6667, 0.1688], ["Ga", 0.8333, 1.0, 0.1688], ["Ga", 0.6667, 0.1667, 0.1688], ["Ga", 0.8333, 0.5, 0.1688], ["Ga", 0.0, 0.8333, 0.1688], ["Ga", 1.0, 0.3333, 0.1688], ["N", 0.0, 0.5, 0.1827], ["N", 0.1667, 0.8333, 0.1827], ["N", 0.0, 0.0, 0.1827], ["N", 0.1667, 0.3333, 0.1827], ["N", 0.3333, 0.6667, 0.1827], ["N", 0.3333, 0.1667, 0.1827], ["N", 0.5, 0.5, 0.1827], ["N", 0.6667, 0.8333, 0.1827], ["N", 0.5, 0.0, 0.1827], ["N", 0.6667, 0.3333, 0.1827], ["N", 0.8333, 0.6667, 0.1827], ["N", 0.8333, 0.1667, 0.1827], ["Ga", 0.0, 0.5, 0.2251], ["Ga", 0.1667, 0.8333, 0.2251], ["Ga", 0.0, 0.0, 0.2251], ["Ga", 0.1667, 0.3333, 0.2251], ["Ga", 0.3333, 0.6667, 0.2251], ["Ga", 0.3333, 0.1667, 0.2251], ["Ga", 0.5, 0.5, 0.2251], ["Ga", 0.6667, 0.8333, 0.2251], ["Ga", 0.5, 0.0, 0.2251], ["Ga", 0.6667, 0.3333, 0.2251], ["Ga", 0.8333, 0.6667, 0.2251], ["Ga", 0.8333, 0.1667, 0.2251], ["N", 0.1667, 0.6667, 0.239], ["N", 0.3333, 1.0, 0.239], ["N", 0.1667, 0.1667, 0.239], ["N", 0.3333, 0.5, 0.239], ["N", 0.5, 0.8333, 0.239], ["N", 0.5, 0.3333, 0.239], ["N", 0.6667, 0.6667, 0.239], ["N", 0.8333, 1.0, 0.239], ["N", 0.6667, 0.1667, 0.239], ["N", 0.8333, 0.5, 0.239], ["N", 0.0, 0.8333, 0.239], ["N", 1.0, 0.3333, 0.239], ["H", 0.3333, 1.0, 0.2611], ["H", 0.1667, 0.1667, 0.2611], ["H", 0.3333, 0.5, 0.2611], ["H", 0.5, 0.8333, 0.2611], ["H", 0.6667, 0.6667, 0.2611], ["H", 0.6667, 0.1667, 0.2611], ["H", 0.8333, 0.5, 0.2611], ["H", 0.0, 0.8333, 0.2611], ["H", 1.0, 0.3333, 0.2611], ["Al", 0.6381, 0.1739, 0.9449], ["O", 0.2898, 0.1957, 0.7792], ["O", 0.0345, 0.0041, 0.8501], ["O", 0.3296, 0.117, 0.8408], ["O", 0.0344, 0.3222, 0.7433], ["Sm", 0.0142, 0.7964, 0.8784], ["O", 0.4325, 0.8633, 0.9087], ["Sm", 0.7218, 0.335, 0.8874], ["O", 0.0384, 0.0518, 0.7432], ["O", 0.5147, 0.9859, 0.6483], ["Sm", 0.8457, 0.03, 0.8434], ["Al", 0.7125, 0.4626, 0.7821], ["O", 0.544, 0.3494, 0.7961], ["O", 0.2362, 0.4752, 0.841], ["Sm", 0.8845, 0.2437, 0.7822], ["O", 0.7287, 0.8425, 0.9606], ["Al", 0.2088, 0.1012, 0.7468], ["O", 0.3615, 0.6746, 0.6496], ["O", 0.188, 0.8294, 0.8495], ["O", 0.95, 0.1216, 0.6926], ["O", 0.9865, 0.2432, 0.8223], ["O", 0.3659, 0.6829, 0.9607], ["O", 0.6518, 0.4334, 0.7031], ["O", 0.8484, 0.8086, 0.9133], ["O", 0.1727, 0.5015, 0.6953], ["O", 0.0386, 0.5366, 0.8299], ["O", 0.3249, 0.1406, 0.6493], ["Al", 0.653, 0.9273, 0.7342], ["Sm", 0.1797, 0.145, 0.9293], ["Al", 0.0252, 0.6576, 0.945], ["Sm", 0.6433, 0.6168, 0.7278], ["O", 0.0026, 0.1661, 0.9172], ["O", 0.786, 0.5846, 0.8129], ["Al", 0.9432, 0.5801, 0.807], ["Sm", 0.2617, 0.7001, 0.8245], ["O", 0.3607, 0.2036, 0.7245], ["Al", 0.6913, 0.3069, 0.7184], ["O", 0.0185, 0.9842, 0.9607], ["O", 0.7061, 0.0783, 0.8077], ["Sm", 0.3754, 0.482, 0.8752], ["O", 0.5548, 0.6793, 0.8949], ["Al", 0.6378, 0.1579, 0.6602], ["O", 0.3959, 0.9401, 0.8062], ["Sm", 0.0296, 0.3747, 0.9208], ["O", 0.785, 0.6664, 0.866], ["Al", 0.8717, 0.8238, 0.9502], ["O", 0.5337, 0.2076, 0.9172], ["O", 0.6543, 0.8941, 0.6975], ["Sm", 0.4581, 0.3181, 0.6784], ["Al", 0.0495, 0.394, 0.8444], ["O", 0.6518, 0.3268, 0.9632], ["Sm", 0.3882, 0.9917, 0.8737], ["O", 0.8933, 0.6854, 0.9627], ["Al", 0.7027, 0.6595, 0.8328], ["Sm", 0.2064, 0.9576, 0.8057], ["O", 0.0096, 0.5034, 0.9595], ["Sm", 0.3619, 0.6543, 0.7378], ["O", 0.5946, 0.1737, 0.8577], ["O", 0.7921, 0.5847, 0.7545], ["O", 0.4932, 0.0, 0.9601], ["O", 0.7631, 0.1296, 0.965], ["Al", 0.5366, 0.8225, 0.8841], ["Sm", 0.839, 0.8914, 0.6745], ["O", 0.1715, 0.8378, 0.6424], ["O", 0.0346, 0.9944, 0.6479], ["Sm", 0.8403, 0.5571, 0.6757], ["Al", 0.0461, 0.4801, 0.7242], ["O", 0.0155, 0.623, 0.7056], ["Al", 0.3335, 0.5143, 0.6684], ["O", 0.1982, 0.0008, 0.8955], ["O", 0.7751, 0.2253, 0.9181], ["O", 0.9547, 0.3613, 0.8763], ["O", 0.5836, 0.1577, 0.6964], ["O", 0.1983, 0.9217, 0.6952], ["Al", 0.3395, 0.5174, 0.9466], ["O", 0.2634, 0.2624, 0.8857], ["O", 0.3613, 0.2146, 0.9581], ["Sm", 0.0143, 0.7512, 0.741], ["O", 0.7244, 0.8243, 0.822], ["Al", 0.5214, 0.8404, 0.669], ["O", 0.8473, 0.746, 0.7054], ["O", 0.1949, 0.803, 0.9574], ["O", 0.6058, 0.2673, 0.7521], ["O", 0.4683, 0.4647, 0.7574], ["Sm", 0.9918, 0.3126, 0.6713], ["Al", 0.3681, 0.8354, 0.9444], ["Sm", 0.188, 0.7064, 0.6749], ["O", 0.3766, 0.6426, 0.7898], ["O", 0.6219, 0.7738, 0.753], ["O", 0.8275, 0.6967, 0.6464], ["O", 0.4588, 0.4715, 0.6485], ["Al", 0.9638, 0.1455, 0.7297], ["O", 0.7094, 0.9644, 0.8822], ["Al", 0.203, 0.1113, 0.8649], ["O", 0.3881, 0.8091, 0.6978], ["Sm", 0.5679, 0.8546, 0.7952], ["O", 0.6286, 0.4762, 0.9106], ["O", 0.484, 0.4911, 0.9575], ["Sm", 0.5546, 0.1599, 0.813], ["Sm", 0.3917, 0.9929, 0.7219], ["O", 0.7984, 0.1796, 0.6472], ["O", 0.437, 0.5495, 0.7007], ["O", 0.2192, 0.9499, 0.7547], ["Al", 0.5294, 0.3485, 0.9398], ["O", 0.1871, 0.3695, 0.6486], ["O", 0.4984, 0.9116, 0.75], ["Sm", 0.7949, 0.0269, 0.9261], ["O", 0.4455, 0.8077, 0.8522], ["O", 0.6512, 0.8306, 0.6465], ["Al", 0.1786, 0.98, 0.661], ["O", 0.9947, 0.5125, 0.6493], ["Sm", 0.3771, 0.4433, 0.8013], ["Al", 0.6991, 0.6533, 0.8992], ["O", 0.7988, 0.0769, 0.7474], ["O", 0.0597, 0.7403, 0.7919], ["O", 0.1548, 0.6175, 0.7481], ["O", 0.1885, 0.3608, 0.9598], ["O", 0.5216, 0.5391, 0.8362], ["O", 0.2659, 0.5046, 0.9124], ["O", 0.8374, 0.4092, 0.7898], ["Al", 0.4567, 0.2973, 0.7591], ["O", 0.6404, 0.3144, 0.6483], ["O", 0.8655, 0.361, 0.7086], ["O", 0.0041, 0.6409, 0.9084]]}, "structure_after_r2scan": {"lattice_angstrom": [[9.567, 5.524, 0.0], [-9.567, 5.524, 0.0], [0.0, 0.0, 46.151]], "sites_fractional": [["Ga", 0.9945, 0.5003, 0.6104], ["Ga", 0.1634, 0.8322, 0.6027], ["Ga", 0.0033, 0.0009, 0.6069], ["Ga", 0.1687, 0.3368, 0.6083], ["Ga", 0.3332, 0.6685, 0.6068], ["Ga", 0.3319, 0.1649, 0.6075], ["Ga", 0.4997, 0.5003, 0.6066], ["Ga", 0.6591, 0.8305, 0.6066], ["Ga", 0.4954, 0.9957, 0.6069], ["Ga", 0.662, 0.3343, 0.6078], ["Ga", 0.832, 0.6727, 0.6063], ["Ga", 0.8259, 0.1664, 0.609], ["N", 0.1631, 0.6613, 0.5939], ["N", 0.3344, 0.0016, 0.5925], ["N", 0.168, 0.1711, 0.5939], ["N", 0.3323, 0.502, 0.5935], ["N", 0.4952, 0.8328, 0.5924], ["N", 0.4966, 0.332, 0.5936], ["N", 0.6624, 0.6669, 0.5927], ["N", 0.8322, 0.0013, 0.5954], ["N", 0.6618, 0.1664, 0.5939], ["N", 0.8302, 0.5008, 0.5946], ["N", 0.9975, 0.8349, 0.5914], ["N", 0.9972, 0.3329, 0.596], ["Ga", 0.1659, 0.6645, 0.5516], ["Ga", 0.3347, 0.0013, 0.5509], ["Ga", 0.1672, 0.1677, 0.5518], ["Ga", 0.3331, 0.5001, 0.5515], ["Ga", 0.4992, 0.8333, 0.5509], ["Ga", 0.4997, 0.333, 0.5516], ["Ga", 0.6661, 0.6666, 0.5512], ["Ga", 0.8335, 0.0006, 0.5524], ["Ga", 0.6662, 0.1668, 0.5518], ["Ga", 0.8333, 0.5, 0.5522], ["Ga", 0.9989, 0.8335, 0.5503], ["Ga", 0.9997, 0.3335, 0.5528], ["N", 0.0, 0.5, 0.5378], ["N", 0.1667, 0.8333, 0.5378], ["N", 0.0, 0.0, 0.5378], ["N", 0.1667, 0.3333, 0.5378], ["N", 0.3333, 0.6667, 0.5378], ["N", 0.3333, 0.1667, 0.5378], ["N", 0.5, 0.5, 0.5378], ["N", 0.6667, 0.8333, 0.5378], ["N", 0.5, 0.0, 0.5378], ["N", 0.6667, 0.3333, 0.5378], ["N", 0.8333, 0.6667, 0.5378], ["N", 0.8333, 0.1667, 0.5378], ["Ga", 0.0, 0.5, 0.4954], ["Ga", 0.1667, 0.8333, 0.4954], ["Ga", 0.0, 0.0, 0.4954], ["Ga", 0.1667, 0.3333, 0.4954], ["Ga", 0.3333, 0.6667, 0.4954], ["Ga", 0.3333, 0.1667, 0.4954], ["Ga", 0.5, 0.5, 0.4954], ["Ga", 0.6667, 0.8333, 0.4954], ["Ga", 0.5, 0.0, 0.4954], ["Ga", 0.6667, 0.3333, 0.4954], ["Ga", 0.8333, 0.6667, 0.4954], ["Ga", 0.8333, 0.1667, 0.4954], ["N", 0.1667, 0.6667, 0.4815], ["N", 0.3333, 1.0, 0.4815], ["N", 0.1667, 0.1667, 0.4815], ["N", 0.3333, 0.5, 0.4815], ["N", 0.5, 0.8333, 0.4815], ["N", 0.5, 0.3333, 0.4815], ["N", 0.6667, 0.6667, 0.4815], ["N", 0.8333, 1.0, 0.4815], ["N", 0.6667, 0.1667, 0.4815], ["N", 0.8333, 0.5, 0.4815], ["N", 0.0, 0.8333, 0.4815], ["N", 1.0, 0.3333, 0.4815], ["Ga", 0.1667, 0.6667, 0.4391], ["Ga", 0.3333, 1.0, 0.4391], ["Ga", 0.1667, 0.1667, 0.4391], ["Ga", 0.3333, 0.5, 0.4391], ["Ga", 0.5, 0.8333, 0.4391], ["Ga", 0.5, 0.3333, 0.4391], ["Ga", 0.6667, 0.6667, 0.4391], ["Ga", 0.8333, 1.0, 0.4391], ["Ga", 0.6667, 0.1667, 0.4391], ["Ga", 0.8333, 0.5, 0.4391], ["Ga", 0.0, 0.8333, 0.4391], ["Ga", 1.0, 0.3333, 0.4391], ["N", 0.0, 0.5, 0.4253], ["N", 0.1667, 0.8333, 0.4253], ["N", 0.0, 0.0, 0.4253], ["N", 0.1667, 0.3333, 0.4253], ["N", 0.3333, 0.6667, 0.4253], ["N", 0.3333, 0.1667, 0.4253], ["N", 0.5, 0.5, 0.4253], ["N", 0.6667, 0.8333, 0.4253], ["N", 0.5, 0.0, 0.4253], ["N", 0.6667, 0.3333, 0.4253], ["N", 0.8333, 0.6667, 0.4253], ["N", 0.8333, 0.1667, 0.4253], ["Ga", 0.0, 0.5, 0.3828], ["Ga", 0.1667, 0.8333, 0.3828], ["Ga", 0.0, 0.0, 0.3828], ["Ga", 0.1667, 0.3333, 0.3828], ["Ga", 0.3333, 0.6667, 0.3828], ["Ga", 0.3333, 0.1667, 0.3828], ["Ga", 0.5, 0.5, 0.3828], ["Ga", 0.6667, 0.8333, 0.3828], ["Ga", 0.5, 0.0, 0.3828], ["Ga", 0.6667, 0.3333, 0.3828], ["Ga", 0.8333, 0.6667, 0.3828], ["Ga", 0.8333, 0.1667, 0.3828], ["N", 0.1667, 0.6667, 0.369], ["N", 0.3333, 1.0, 0.369], ["N", 0.1667, 0.1667, 0.369], ["N", 0.3333, 0.5, 0.369], ["N", 0.5, 0.8333, 0.369], ["N", 0.5, 0.3333, 0.369], ["N", 0.6667, 0.6667, 0.369], ["N", 0.8333, 1.0, 0.369], ["N", 0.6667, 0.1667, 0.369], ["N", 0.8333, 0.5, 0.369], ["N", 0.0, 0.8333, 0.369], ["N", 1.0, 0.3333, 0.369], ["H", 0.3333, 1.0, 0.3469], ["H", 0.1667, 0.1667, 0.3469], ["H", 0.3333, 0.5, 0.3469], ["H", 0.5, 0.8333, 0.3469], ["H", 0.6667, 0.6667, 0.3469], ["H", 0.6667, 0.1667, 0.3469], ["H", 0.8333, 0.5, 0.3469], ["H", 0.0, 0.8333, 0.3469], ["H", 1.0, 0.3333, 0.3469], ["Ga", 0.0028, 0.4964, 0.0004], ["Ga", 0.1719, 0.8337, 0.9988], ["Ga", 0.0052, 0.0015, 0.0016], ["Ga", 0.1675, 0.3348, 0.9999], ["Ga", 0.339, 0.6721, 0.0021], ["Ga", 0.3406, 0.1757, 0.9986], ["Ga", 0.5004, 0.5013, 0.9991], ["Ga", 0.6747, 0.8358, 0.0], ["Ga", 0.505, 0.0047, 0.0004], ["Ga", 0.6674, 0.3359, 0.0025], ["Ga", 0.8403, 0.6637, 0.0029], ["Ga", 0.8264, 0.1642, 0.0011], ["N", 0.1695, 0.6677, 0.0142], ["N", 0.3344, 0.003, 0.0125], ["N", 0.1712, 0.1698, 0.0135], ["N", 0.3359, 0.5034, 0.0142], ["N", 0.5083, 0.8387, 0.0139], ["N", 0.5018, 0.339, 0.0149], ["N", 0.6704, 0.665, 0.0135], ["N", 0.8387, 0.0027, 0.0147], ["N", 0.6631, 0.1688, 0.0161], ["N", 0.8377, 0.4981, 0.0151], ["N", 0.0073, 0.8342, 0.0147], ["N", 0.999, 0.3297, 0.0139], ["Ga", 0.1667, 0.667, 0.0563], ["Ga", 0.3331, 0.0007, 0.0555], ["Ga", 0.1677, 0.1674, 0.0559], ["Ga", 0.3338, 0.5001, 0.0563], ["Ga", 0.5018, 0.8347, 0.0563], ["Ga", 0.4997, 0.3341, 0.0565], ["Ga", 0.6663, 0.6659, 0.056], ["Ga", 0.834, 0.0005, 0.0564], ["Ga", 0.6659, 0.1667, 0.0572], ["Ga", 0.8339, 0.4993, 0.0569], ["Ga", 0.0018, 0.8339, 0.0566], ["Ga", 0.9999, 0.3327, 0.0561], ["N", 0.0, 0.5, 0.0701], ["N", 0.1667, 0.8333, 0.0701], ["N", 0.0, 0.0, 0.0701], ["N", 0.1667, 0.3333, 0.0701], ["N", 0.3333, 0.6667, 0.0701], ["N", 0.3333, 0.1667, 0.0701], ["N", 0.5, 0.5, 0.0701], ["N", 0.6667, 0.8333, 0.0701], ["N", 0.5, 0.0, 0.0701], ["N", 0.6667, 0.3333, 0.0701], ["N", 0.8333, 0.6667, 0.0701], ["N", 0.8333, 0.1667, 0.0701], ["Ga", 0.0, 0.5, 0.1125], ["Ga", 0.1667, 0.8333, 0.1125], ["Ga", 0.0, 0.0, 0.1125], ["Ga", 0.1667, 0.3333, 0.1125], ["Ga", 0.3333, 0.6667, 0.1125], ["Ga", 0.3333, 0.1667, 0.1125], ["Ga", 0.5, 0.5, 0.1125], ["Ga", 0.6667, 0.8333, 0.1125], ["Ga", 0.5, 0.0, 0.1125], ["Ga", 0.6667, 0.3333, 0.1125], ["Ga", 0.8333, 0.6667, 0.1125], ["Ga", 0.8333, 0.1667, 0.1125], ["N", 0.1667, 0.6667, 0.1264], ["N", 0.3333, 1.0, 0.1264], ["N", 0.1667, 0.1667, 0.1264], ["N", 0.3333, 0.5, 0.1264], ["N", 0.5, 0.8333, 0.1264], ["N", 0.5, 0.3333, 0.1264], ["N", 0.6667, 0.6667, 0.1264], ["N", 0.8333, 1.0, 0.1264], ["N", 0.6667, 0.1667, 0.1264], ["N", 0.8333, 0.5, 0.1264], ["N", 0.0, 0.8333, 0.1264], ["N", 1.0, 0.3333, 0.1264], ["Ga", 0.1667, 0.6667, 0.1688], ["Ga", 0.3333, 1.0, 0.1688], ["Ga", 0.1667, 0.1667, 0.1688], ["Ga", 0.3333, 0.5, 0.1688], ["Ga", 0.5, 0.8333, 0.1688], ["Ga", 0.5, 0.3333, 0.1688], ["Ga", 0.6667, 0.6667, 0.1688], ["Ga", 0.8333, 1.0, 0.1688], ["Ga", 0.6667, 0.1667, 0.1688], ["Ga", 0.8333, 0.5, 0.1688], ["Ga", 0.0, 0.8333, 0.1688], ["Ga", 1.0, 0.3333, 0.1688], ["N", 0.0, 0.5, 0.1827], ["N", 0.1667, 0.8333, 0.1827], ["N", 0.0, 0.0, 0.1827], ["N", 0.1667, 0.3333, 0.1827], ["N", 0.3333, 0.6667, 0.1827], ["N", 0.3333, 0.1667, 0.1827], ["N", 0.5, 0.5, 0.1827], ["N", 0.6667, 0.8333, 0.1827], ["N", 0.5, 0.0, 0.1827], ["N", 0.6667, 0.3333, 0.1827], ["N", 0.8333, 0.6667, 0.1827], ["N", 0.8333, 0.1667, 0.1827], ["Ga", 0.0, 0.5, 0.2251], ["Ga", 0.1667, 0.8333, 0.2251], ["Ga", 0.0, 0.0, 0.2251], ["Ga", 0.1667, 0.3333, 0.2251], ["Ga", 0.3333, 0.6667, 0.2251], ["Ga", 0.3333, 0.1667, 0.2251], ["Ga", 0.5, 0.5, 0.2251], ["Ga", 0.6667, 0.8333, 0.2251], ["Ga", 0.5, 0.0, 0.2251], ["Ga", 0.6667, 0.3333, 0.2251], ["Ga", 0.8333, 0.6667, 0.2251], ["Ga", 0.8333, 0.1667, 0.2251], ["N", 0.1667, 0.6667, 0.239], ["N", 0.3333, 1.0, 0.239], ["N", 0.1667, 0.1667, 0.239], ["N", 0.3333, 0.5, 0.239], ["N", 0.5, 0.8333, 0.239], ["N", 0.5, 0.3333, 0.239], ["N", 0.6667, 0.6667, 0.239], ["N", 0.8333, 1.0, 0.239], ["N", 0.6667, 0.1667, 0.239], ["N", 0.8333, 0.5, 0.239], ["N", 0.0, 0.8333, 0.239], ["N", 1.0, 0.3333, 0.239], ["H", 0.3333, 1.0, 0.2611], ["H", 0.1667, 0.1667, 0.2611], ["H", 0.3333, 0.5, 0.2611], ["H", 0.5, 0.8333, 0.2611], ["H", 0.6667, 0.6667, 0.2611], ["H", 0.6667, 0.1667, 0.2611], ["H", 0.8333, 0.5, 0.2611], ["H", 0.0, 0.8333, 0.2611], ["H", 1.0, 0.3333, 0.2611], ["Al", 0.6288, 0.1766, 0.944], ["O", 0.2556, 0.1868, 0.7789], ["O", 0.0245, 0.9994, 0.8484], ["O", 0.3164, 0.1317, 0.8411], ["O", 0.05, 0.2736, 0.7416], ["Sm", 0.0013, 0.7885, 0.8781], ["O", 0.4198, 0.8602, 0.9081], ["Sm", 0.7163, 0.347, 0.8852], ["O", 0.9954, 0.9966, 0.7431], ["O", 0.5136, 0.9904, 0.6475], ["Sm", 0.8405, 0.0463, 0.8425], ["Al", 0.6865, 0.4776, 0.7843], ["O", 0.5161, 0.3563, 0.7925], ["O", 0.2202, 0.4826, 0.8433], ["Sm", 0.8995, 0.2657, 0.7767], ["O", 0.7174, 0.8341, 0.9618], ["Al", 0.1761, 0.091, 0.7468], ["O", 0.3523, 0.6737, 0.6485], ["O", 0.1775, 0.8319, 0.8492], ["O", 0.9346, 0.0977, 0.6923], ["O", 0.0024, 0.2561, 0.8179], ["O", 0.3603, 0.685, 0.9614], ["O", 0.6229, 0.4183, 0.7058], ["O", 0.8374, 0.8067, 0.914], ["O", 0.134, 0.5074, 0.7031], ["O", 0.0045, 0.5205, 0.8296], ["O", 0.3182, 0.1388, 0.6475], ["Al", 0.6261, 0.9094, 0.7355], ["Sm", 0.1712, 0.1422, 0.93], ["Al", 0.0156, 0.6523, 0.9454], ["Sm", 0.6065, 0.6177, 0.7254], ["O", 0.9843, 0.1561, 0.9185], ["O", 0.7739, 0.5874, 0.8141], ["Al", 0.9213, 0.567, 0.8045], ["Sm", 0.2351, 0.6929, 0.8228], ["O", 0.32, 0.1992, 0.724], ["Al", 0.6581, 0.2906, 0.7213], ["O", 0.0092, 0.9767, 0.9618], ["O", 0.7113, 0.083, 0.8054], ["Sm", 0.3679, 0.4837, 0.8762], ["O", 0.5493, 0.6884, 0.8966], ["Al", 0.6348, 0.1605, 0.6604], ["O", 0.3852, 0.9456, 0.8081], ["Sm", 0.014, 0.3698, 0.9206], ["O", 0.7639, 0.6507, 0.8678], ["Al", 0.8618, 0.8197, 0.9509], ["O", 0.5215, 0.2095, 0.9169], ["O", 0.6239, 0.8519, 0.6995], ["Sm", 0.4252, 0.3109, 0.6804], ["Al", 0.0355, 0.3891, 0.8431], ["O", 0.6457, 0.3286, 0.963], ["Sm", 0.3881, 0.0018, 0.8707], ["O", 0.885, 0.6816, 0.9629], ["Al", 0.6894, 0.6591, 0.8346], ["Sm", 0.1845, 0.9627, 0.8069], ["O", 0.0038, 0.5029, 0.9609], ["Sm", 0.2952, 0.5744, 0.7415], ["O", 0.5913, 0.189, 0.8538], ["O", 0.7506, 0.585, 0.7551], ["O", 0.4898, 0.9987, 0.9596], ["O", 0.763, 0.1417, 0.9645], ["Al", 0.5223, 0.8214, 0.8829], ["Sm", 0.8242, 0.8816, 0.672], ["O", 0.1652, 0.8418, 0.6413], ["O", 0.0302, 0.0006, 0.6461], ["Sm", 0.8141, 0.5439, 0.676], ["Al", 0.0017, 0.4952, 0.727], ["O", 0.9954, 0.6353, 0.711], ["Al", 0.3503, 0.5204, 0.6613], ["O", 0.1865, 0.0002, 0.895], ["O", 0.7582, 0.2212, 0.9166], ["O", 0.9347, 0.333, 0.8739], ["O", 0.576, 0.1525, 0.6961], ["O", 0.1764, 0.9243, 0.6944], ["Al", 0.3311, 0.5181, 0.9476], ["O", 0.2359, 0.259, 0.8857], ["O", 0.3586, 0.2154, 0.9596], ["Sm", 0.9673, 0.7721, 0.7431], ["O", 0.7201, 0.8255, 0.8247], ["Al", 0.5071, 0.8399, 0.6691], ["O", 0.8147, 0.7268, 0.7032], ["O", 0.1866, 0.8011, 0.957], ["O", 0.5419, 0.2215, 0.7509], ["O", 0.4129, 0.4519, 0.7552], ["Sm", 0.9987, 0.3094, 0.6769], ["Al", 0.3602, 0.8342, 0.9439], ["Sm", 0.1696, 0.7084, 0.6765], ["O", 0.3485, 0.6237, 0.79], ["O", 0.6236, 0.7761, 0.757], ["O", 0.825, 0.6948, 0.6448], ["O", 0.4761, 0.4839, 0.646], ["Al", 0.936, 0.1057, 0.7295], ["O", 0.6886, 0.9691, 0.8803], ["Al", 0.1859, 0.1099, 0.8652], ["O", 0.3774, 0.8192, 0.6954], ["Sm", 0.5521, 0.8445, 0.798], ["O", 0.6091, 0.4761, 0.9116], ["O", 0.475, 0.491, 0.9584], ["Sm", 0.5589, 0.1674, 0.8067], ["Sm", 0.3775, 0.9901, 0.7243], ["O", 0.7994, 0.1833, 0.6488], ["O", 0.3932, 0.5097, 0.6971], ["O", 0.1992, 0.947, 0.7555], ["Al", 0.5201, 0.3481, 0.9403], ["O", 0.1908, 0.3716, 0.6488], ["O", 0.4746, 0.894, 0.7514], ["Sm", 0.7699, 0.0132, 0.9256], ["O", 0.4329, 0.7978, 0.8507], ["O", 0.633, 0.8277, 0.6455], ["Al", 0.1696, 0.9819, 0.6597], ["O", 0.9853, 0.5057, 0.6505], ["Sm", 0.3362, 0.4186, 0.8039], ["Al", 0.6858, 0.6526, 0.9008], ["O", 0.7748, 0.0702, 0.744], ["O", 0.0398, 0.7323, 0.7917], ["O", 0.0742, 0.5203, 0.7611], ["O", 0.1822, 0.3594, 0.9605], ["O", 0.5086, 0.5402, 0.8352], ["O", 0.2575, 0.5096, 0.914], ["O", 0.7944, 0.3987, 0.7878], ["Al", 0.4197, 0.2912, 0.7579], ["O", 0.6401, 0.3172, 0.6482], ["O", 0.8382, 0.3531, 0.7173], ["O", 0.9871, 0.6211, 0.9089]]}, "definitions": "The barrier for holes is the channel's valence edge less the insulator's, and that for electrons is the insulator's conduction edge less the channel's. By our own rule, the glass's valence edge passes over one filled level for every 20 anions, which in oxides usually puts it 0.2 to 0.7 eV under the highest, and with nitrogen can put it further. Its conduction edge passes over up to as many empty levels that are spread over fewer than ten atoms.", "run_times": ["r²SCAN and HSE06 on the channel's crystal in our DFT code (4 atoms): 11 s on 16 vCPUs (Intel Xeon).", "melt, quench and vibrations of the glass with PET-MAD, 6 runs (105 atoms): 2,243 to 2,611 s each on 4 vCPUs (AMD EPYC).", "r²SCAN relaxation of the glass in our DFT code, 6 runs (105 atoms): 200 to 678 s each on 16 vCPUs (AMD EPYC, Intel Xeon).", "levels of the glass in our DFT code, once with HSE06 and twice with dielectric-dependent PBE0, 6 runs (105 atoms): 163 to 250 s each on 16 vCPUs (AMD EPYC).", "melt and quench of the insulator on the channel with PET-MAD, 10 runs (292 atoms): 1,273 to 4,472 s each on 16 vCPUs (AMD EPYC).", "r²SCAN relaxation of the stack in our DFT code, 10 runs (382 atoms): 460 to 1,142 s each on 16 vCPUs (AMD EPYC, Intel Xeon)."]}